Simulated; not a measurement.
{"formula": "Mn2Co4GaAl", "space_group": "P4/mmm", "property": "orbital make-up of the electronic states", "method": {"name": "r²SCAN, with Löwdin's projections of the states", "program": "our DFT code", "known_error": "In our tests on 61 crystals, our DFT code and VASP agreed within 0.05 eV on a centre and 1 point on a share nine times in ten, but another choice of orbitals often changes a share by 10 to 60% of itself, and typically moves a centre by 0.1 eV, or by 0.3 for an early metal's d and 0.7 for a metal's p."}, "notes": ["Our DFT code projects the states on free atoms' orbitals, made orthogonal by Löwdin's method, and our own script averages over energy, so counts and shares are approximate.", "A shell's centre is the mean energy of the middle 80% of its filled states, over all its element's atoms, and its marks are the means around their 10% and 90% points. Its count includes its share of the bonds, so a formally empty shell has one too.", "Energies are from the Fermi level, and states are counted down to −12 eV, or −17 for Ga 4s, Ga 4p and Al 3p. A shell may have gaps between its marks, so its centre is a mean and needn't be a level. Weight in a distant band can pull a mark far out, and the centre too.", "Densities of states are of both spins, and are converged to about 5%, except beside narrow peaks and in dips. Those at the Fermi level are averaged over about 0.1 eV, so beside a steep edge they take in its tail.", "The rest of the states lies in shells that aren't named, such as most elements' outer s, or in no orbital, as between the atoms. Most metals' empty p shells aren't projected on, so their neighbours' counts and shares take in part of that weight.", "The remaining notes are on the crystal's structure and ground state.", "r²SCAN puts the magnetic metals Cr, Fe and Co too low in energy beside many of their compounds, so one that has been made can seem unstable, most of all where that element is among its competing phases.", "r²SCAN can give a metal moments that are too large, or that the real one lacks, and can choose the wrong order."], "values": {"filled_shells": {"Mn 3d": {"electrons_per_atom": 5.7, "centre_eV": -2.14, "lower_mark_eV": -4.2, "upper_mark_eV": -0.6}, "Co 3d": {"electrons_per_atom": 8.0, "centre_eV": -1.63, "lower_mark_eV": -3.6, "upper_mark_eV": -0.4}, "Ga 4s": {"electrons_per_atom": 1.2, "centre_eV": -7.43, "lower_mark_eV": -9.3, "upper_mark_eV": -3.2}, "Ga 4p": {"electrons_per_atom": 2.7, "centre_eV": -3.63, "lower_mark_eV": -6.2, "upper_mark_eV": -1.1}, "Al 3p": {"electrons_per_atom": 2.6, "centre_eV": -3.5, "lower_mark_eV": -6.1, "upper_mark_eV": -1.0}}, "states_at_the_fermi_level_per_eV_per_atom": 0.52, "mean_states_per_eV_per_atom_in_ranges_from_the_fermi_level": {"−1.5 to 0 eV": 1.93, "−0.3 to 0 eV": 0.96, "0 to 0.3 eV": 0.44, "0 to 1.5 eV": 0.25}, "shares_at_the_fermi_level_percent": {"Co 3d": 64, "Mn 3d": 22, "Al 3p": 4, "Ga 4p": 3, "the rest": 6}, "states_at_the_fermi_level_per_eV_per_atom_of_its_element": {"Mn 3d": 0.46, "Co 3d": 0.67, "Ga 4s": 0.012, "Ga 4p": 0.14, "Al 3p": 0.15}}, "structure": {"cell": {"a": 4.008, "c": 5.673}, "sites": [["Mn", "1a", 0, 0, 0], ["Mn", "1d", 0.5, 0.5, 0.5], ["Co", "4i", 0, 0.5, 0.2487], ["Ga", "1b", 0, 0, 0.5], ["Al", "1c", 0.5, 0.5, 0]], "relaxed_in": "r²SCAN", "starting_structure": "a calculated one from the Open Quantum Materials Database"}, "ground_state": {"method": "r²SCAN", "program": "our DFT code", "energy_above_hull_meV_per_atom": 7, "magnetic_order": "ferromagnetic"}, "notes_on_the_results": {"notes": ["Within 1.5 eV of the Fermi level the density of states, per eV and atom and averaged over about 0.1 eV, is highest (3.33) at −1.00 eV. It stays above half of that from −1.63 to −0.53 eV, which reaches beyond those 1.5 eV. Within 1.5 eV of the Fermi level it is lowest (0.16) at +1.40 eV."]}, "run_times": {"this_property": ["Our DFT code, r²SCAN single point with density of states (8 atoms, 486 k-points, 3,072-point k-mesh for the density of states, spin-polarised): 28 s on 16 vCPUs (AMD EPYC)."]}}